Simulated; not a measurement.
{"formula": "Sr2Ta2O7", "space_group": "Cmcm", "property": "relaxed structure and formation energy", "method": {"name": "r²SCAN", "program": "dft", "known_error": "On oxides and halides in our tests, it missed measured formation enthalpies by 0.07 eV per atom and volumes by 1% on average. Its competing phases and elements may have used one too. Put on one zero, their energies agreed within 0.13 meV per atom in nine of ten, but about one magnetic run in fifty ended in another state."}, "notes": ["A learned potential took the relaxation's first steps, and DFT finished it. No distortion of lower symmetry was looked for, except any that an order of spins or orbitals brings, so the crystal may be unstable against one.", "The values with spin–orbit coupling rest on a further run, with no atom moved. All the others leave it out.", "The hull is built from a list of measured and predicted phases of these elements, in the same method. Most of those were relaxed by a learned potential and then loosely by DFT, which in a few left the potential's cell as it was.", "In our tests the cohesive energies of 22 transition metals missed by 0.4 eV per atom on average, and a compound carries its elements' errors in proportion.", "A label such as Sr1 counts that element's sites, in the structure's order.", "The formation energy is relative to fcc Sr (ferromagnetic in r²SCAN, unlike the real metal; the moments lower that metal by about 8 meV per Sr atom), bcc Ta and O₂ molecules.", "In a wide-gap oxide of Ti, V, Nb, Ta, Mo or W, the gap in r²SCAN is typically 0 to 15% below the measured edge of absorption, by our tests."], "values": {"formation_energy_eV_per_atom": -3.331, "energy_above_hull_meV_per_atom": 0, "cohesive_energy_eV_per_atom": 6.91, "band_gap_eV": 3.48, "gap_is_direct": true, "least_direct_gap_eV": 3.48, "density_g_per_cm3": 6.99, "volume_Å3_per_atom": 14.01, "magnetic_order": "none", "formation_energy_with_spin_orbit_eV_per_atom": -3.328, "band_gap_with_spin_orbit_eV": 3.43, "least_direct_gap_with_spin_orbit_eV": 3.43, "dimensions_of_bonding": 3, "is_polar": false, "nearest_neighbours_Å": {"Ta–O": 1.86, "Sr–O": 2.49}, "neighbours": {"Sr1": "6 O (4 at 2.49 and 2 at 2.58 Å) [2 more O at 3.35 Å]", "Sr2": "12 O at 2.62 to 2.86 Å [SrO₁₂ cuboctahedron]", "Ta1 and Ta2": "6 O at 1.86 to 2.15 Å [TaO₆ octahedron, uneven bonds, angles 80 to 101°]", "O1": "2 Ta at 2.07 Å (180° apart) and 4 Sr at 2.84 Å", "O2": "2 Ta at 1.99 Å (167° apart) and 3 Sr (1 at 2.74 and 2 at 2.86 Å)", "O3": "2 Ta at 2.00 Å (164° apart) and 1 Sr at 2.62 Å", "O4": "2 Ta at 1.90 and 2.15 Å (169° apart) and 2 Sr at 2.72 Å", "O5": "1 Ta at 1.86 Å and 3 Sr (2 at 2.49 and 1 at 2.58 Å)"}, "shortest_distances_of_other_pairs_Å": {"Sr–Ta": 3.46, "Sr–Sr": 3.96, "Ta–Ta": 3.96}, "lowest_mixture_of_other_formulas": [{"formula": "Sr5Ta4O15", "space_group": "P-3c1", "share_of_atoms": 0.727, "formation_energy_eV_per_atom": -3.329, "structure_is_from": "the Materials Project"}, {"formula": "SrTa2O6", "space_group": "Pnma", "share_of_atoms": 0.273, "formation_energy_eV_per_atom": -3.296, "structure_is_from": "the Materials Project"}], "energy_above_that_mixture_meV_per_atom": -11}, "measured": ["Measured: band gap 4.5 eV.", "Measured: band gap 4.6 eV.", "Measured: band gap 4.6 eV (powder).", "Measured on Sr2Ta2O7 (Cmc21): volume 13.84 Å³/atom (diffraction)."], "structure": {"cell": {"a": 3.958, "b": 27.316, "c": 5.702}, "sites": [["Sr", "4c", 0, 0.2865, 0.25], ["Sr", "4c", 0, 0.5533, 0.25], ["Ta", "4c", 0, 0.1597, 0.25], ["Ta", "4c", 0, 0.945, 0.25], ["O", "4a", 0, 0, 0], ["O", "4c", 0, 0.453, 0.25], ["O", "4c", 0, 0.6493, 0.25], ["O", "8f", 0, 0.0992, 0.0079], ["O", "8f", 0, 0.2063, 0.0119]], "relaxed_in": "r²SCAN", "before_relaxation": {"source": "a calculated one from the Materials Project", "space_group": "Cmcm", "cell": {"a": 3.961, "b": 27.373, "c": 5.711}, "sites": [["Sr", "4c", 0, 0.2863, 0.25], ["Sr", "4c", 0, 0.5532, 0.25], ["Ta", "4c", 0, 0.1595, 0.25], ["Ta", "4c", 0, 0.9451, 0.25], ["O", "4a", 0, 0, 0], ["O", "4c", 0, 0.4533, 0.25], ["O", "4c", 0, 0.649, 0.25], ["O", "8f", 0, 0.0991, 0.0081], ["O", "8f", 0, 0.2062, 0.0117]]}}, "notes_on_the_results": {"notes": ["Through its 6 O, Sr1 shares edges with 6 Sr and 1 Ta, and corners with 4 Ta. Through its 12 O, Sr2 shares faces with 4 Sr and 8 Ta, and corners with 6 Sr. Through its 6 O, Ta1 shares faces with 2 Sr, an edge with 1 Sr, and corners with 4 Sr and 4 Ta (Ta–O–Ta 164 to 169°). Through its 6 O, Ta2 shares faces with 6 Sr, and corners with 6 Ta (Ta–O–Ta 167 to 180°).", "Another structure of this formula, one from the Materials Project in space group Cmc2_1, is level with the crystal, and has nearly the same volume.", "The relaxed crystal is itself among the listed phases, one from the Materials Project, and the Materials Project or the COD lists a sample in its space group.", "No moments survive from a start with parallel spins.", "The band gap is direct, at Γ."]}, "run_times": {"relaxation_and_ground_state": ["r²SCAN single point, 3 runs (22 atoms): from 6 s (20 k-points) to 79 s (160 k-points) on 4 vCPUs (AMD EPYC), summing to 98 s.", "r²SCAN relaxation (22 atoms, 40 k-points, 7 steps): 11 s on 16 vCPUs (AMD EPYC).", "r²SCAN single point with band energies, 2 runs (22 atoms, 40 k-points): 20 s (bands at 62 k-points) and 28 s (bands at 16 k-points) on 4 vCPUs.", "r²SCAN+SOC single point with band energies (22 atoms, 20 k-points, bands at 10 k-points): 26 s on 4 vCPUs (AMD EPYC 9R45).", "Together these used 14 vCPU-minutes."]}}